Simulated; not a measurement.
{"material": "amorphous Hf₈₅Sc₈Si₇ oxynitride with 12% N", "family": "amorphous high-κ oxides", "design": {"base": "Hf", "second": "Si", "second_percent": 7, "third": "Sc", "third_percent": 8, "fourth": null, "fourth_percent": 0, "nitrogen": 12}, "nominal_atomic_percent": {"Hf": 29.83, "N": 7.79, "O": 57.11, "Sc": 2.81, "Si": 2.46}, "method": "One cell of this glass, which learned potentials quenched from the melt and DFT then relaxed. One cell's values scatter about the glass's. Springs kept the hot anions from pairing. So fast a quench leaves more disorder than a real glass has, and the composition may really crystallise or unmix. VASP then calculated the cells in r²SCAN+rVV10 at one k-point, without spin. A cell counts as relaxed if no force is over 0.15 eV/Å. A learned potential proposes how the ions follow a strain or a field, and directions in which it slides are pinned. That can leave one cell's modulus a fifth too high. The moduli are Voigt's averages, an upper bound. Neighbours are counted within 1.32 times the cation's usual distance to its three nearest anions, and their means are over the cations. The mean bond length averages each kind of bond's median. The formation energy is from the elements' crystals and molecules, whose runs had their own cutoff and k-meshes, with no correction. The electrons' responses are plain r²SCAN's. The spectrum is of independent electrons on a finer mesh, with the empty bands raised by HSE06's shift. Tauc's line is fitted where α is 30,000 to 200,000 per cm, and no gap is given where it ends well below the cells' lowest transitions. The index is at 633 nm, from ε∞ in a finite field, with that spectrum's dispersion.", "check_against_measurements": {"summary": "Against measurements on dense films and bulk glasses of oxides and oxynitrides, this method's mean error, and its root-mean-square error in a change, were: density 1% low and 5% (45 cases); Young's modulus 18% low and 21% (29 cases); index 1% high and 3% (34 cases); dielectric constant κ 3% low and 37% (76 cases); Tauc gap 13% low and 23% (31 cases, and 1 with no value). Over amorphous materials of all sorts, they were 1% high and 2% for 50 bond lengths, and 1% high and 13% for 53 coordination numbers. No formation energy or thermal conductivity was compared.", "properties": {"density": {"bar": "met", "least_change_taken_as_resolved": "12%"}, "Young's modulus": {"bar": "missed, with an error in a change of 21% (23% among films), against a bar of 11% and 64% for predicting no change", "least_change_taken_as_resolved": "26%"}, "refractive index": {"bar": "missed, with an error in a change of 4.1% among films, against a bar of 3.5% and 19% for predicting no change", "least_change_taken_as_resolved": "7%"}, "dielectric constant κ": {"bar": "missed, with an error in a change of 37% (45% among films), against a bar of 15% and 90% for predicting no change", "least_change_taken_as_resolved": "57%"}, "Tauc gap": {"bar": "missed, with an error in a change of 23%, against a bar of 9% and 39% for predicting no change", "least_change_taken_as_resolved": "26%"}, "mean bond length": {"bar": "missed, with an error in a change of 2.7% among films, against a bar of 2% and 22% for predicting no change", "least_change_taken_as_resolved": "4%"}, "mean coordination number": {"bar": "missed, with an error in a change of 13% (15% among films), against a bar of 10% and 69% for predicting no change", "least_change_taken_as_resolved": "17%"}}}, "atoms_in_the_cell": {"Hf": 30, "N": 8, "O": 58, "Sc": 4, "Si": 2}, "density_g_per_cm3": 8.447, "youngs_modulus_gpa": 142.359, "mean_coordination": 5.917, "mean_bond_length_angstrom": 2.085, "formation_energy_ev_per_atom": -3.418, "static_dielectric_constant": 17.89, "refractive_index": 2.124, "tauc_gap_ev": 4.297, "bulk_modulus_gpa": 131.52, "shear_modulus_gpa": 53.94, "electronic_dielectric_constant": 4.351, "hse06_gap_between_levels_at_gamma_ev": 4.08, "failures": [], "structure_from_the_learned_potential": {"cubic_cell_side_angstrom": 10.929, "positions_angstrom": {"Hf": [[5.876, 1.233, 9.741], [8.081, 3.538, 5.502], [6.487, 8.233, 9.734], [2.231, 1.623, 3.622], [2.978, 5.001, 7.318], [3.065, 1.059, 6.793], [10.921, 4.481, 9.763], [2.245, 8.879, 4.414], [7.538, 6.996, 1.546], [4.778, 7.558, 6.975], [8.649, 2.41, 8.456], [3.498, 6.486, 2.367], [9.863, 8.733, 3.315], [0.915, 9.873, 1.122], [3.364, 6.225, 10.112], [5.949, 1.315, 4.229], [3.263, 2.975, 9.606], [0.553, 2.288, 0.985], [10.786, 6.237, 6.175], [6.352, 10.544, 6.892], [1.878, 8.554, 7.575], [7.974, 7.474, 5.625], [4.459, 3.384, 1.866], [0.454, 6.246, 1.538], [9.218, 10.364, 10.713], [0.452, 2.968, 6.129], [7.993, 2.676, 0.815], [9.794, 10.778, 6.701], [5.73, 8.765, 3.496], [9.933, 7.731, 8.981]], "N": [[7.564, 0.728, 0.338], [0.372, 4.401, 0.835], [7.243, 8.836, 0.857], [5.358, 10.339, 10.755], [3.175, 6.986, 8.162], [0.932, 8.654, 2.821], [7.067, 0.987, 8.124], [0.019, 0.423, 10.918]], "O": [[9.556, 10.188, 1.941], [2.367, 10.467, 8.145], [5.898, 6.707, 2.687], [7.762, 8.338, 3.615], [9.083, 6.859, 7.24], [1.415, 4.912, 6.145], [3.817, 7.742, 3.984], [10.523, 3.495, 8.008], [9.607, 0.546, 8.744], [9.951, 4.422, 5.497], [9.502, 6.959, 2.038], [2.567, 10.839, 4.707], [1.435, 2.307, 10.01], [0.73, 1.033, 6.919], [10.857, 9.397, 7.854], [2.042, 4.817, 9.374], [5.972, 7.651, 5.33], [7.959, 1.729, 4.169], [4.069, 5.15, 0.763], [8.319, 8.976, 9.303], [2.377, 2.746, 1.869], [4.266, 8.808, 1.887], [0.951, 0.621, 2.359], [6.501, 3.396, 1.902], [0.581, 6.841, 8.051], [7.003, 3.089, 9.89], [2.14, 6.965, 0.587], [9.614, 2.31, 1.91], [4.589, 2.394, 0.074], [10.614, 8.715, 10.73], [7.629, 3.935, 7.456], [4.494, 7.925, 10.445], [7.581, 5.543, 5.06], [3.437, 8.932, 6.303], [4.962, 1.066, 6.095], [1.163, 7.893, 5.767], [6.012, 10.244, 4.869], [4.139, 4.807, 3.308], [6.163, 10.725, 2.551], [9.238, 1.907, 6.423], [9.477, 3.038, 10.29], [5.545, 9.2, 8.074], [2.653, 2.986, 7.645], [2.622, 9.873, 0.101], [4.501, 5.595, 6.215], [10.078, 10.29, 4.719], [2.448, 2.481, 5.386], [6.973, 6.334, 10.634], [6.128, 3.353, 4.887], [4.316, 1.81, 3.209], [6.312, 6.809, 8.185], [9.832, 6.089, 10.063], [1.713, 5.972, 2.997], [8.121, 9.546, 6.484], [4.166, 1.391, 8.667], [0.234, 2.174, 4.257], [9.799, 7.281, 4.778], [4.527, 4.63, 9.001]], "Sc": [[6.558, 4.945, 8.967], [9.763, 1.0, 3.434], [0.787, 0.552, 9.016], [5.624, 5.314, 4.555]], "Si": [[4.102, 9.317, 0.348], [6.591, 10.418, 1.028]]}}, "structure_relaxed_by_dft": {"cubic_cell_side_angstrom": 10.924, "positions_angstrom": {"Hf": [[5.857, 1.238, 9.733], [8.085, 3.537, 5.506], [6.47, 8.234, 9.742], [2.232, 1.632, 3.625], [2.992, 4.98, 7.311], [3.067, 1.053, 6.78], [10.912, 4.48, 9.757], [2.24, 8.88, 4.42], [7.532, 6.989, 1.557], [4.776, 7.554, 6.967], [8.639, 2.4, 8.451], [3.502, 6.482, 2.369], [9.85, 8.73, 3.317], [0.894, 9.859, 1.123], [3.352, 6.218, 10.109], [5.953, 1.312, 4.217], [3.258, 2.981, 9.604], [0.558, 2.3, 0.997], [10.784, 6.236, 6.182], [6.353, 10.523, 6.882], [1.878, 8.554, 7.58], [7.974, 7.473, 5.617], [4.457, 3.383, 1.868], [0.461, 6.242, 1.573], [9.21, 10.374, 10.677], [0.474, 2.977, 6.132], [7.994, 2.674, 0.811], [9.799, 10.778, 6.692], [5.721, 8.766, 3.491], [9.915, 7.73, 8.962]], "N": [[7.561, 0.73, 0.344], [0.371, 4.408, 0.833], [7.236, 8.823, 0.863], [5.362, 10.323, 10.742], [3.174, 6.964, 8.141], [0.931, 8.629, 2.817], [7.063, 0.973, 8.126], [0.023, 0.435, 10.903]], "O": [[9.576, 10.175, 1.923], [2.348, 10.478, 8.141], [5.876, 6.716, 2.679], [7.756, 8.316, 3.601], [9.073, 6.855, 7.233], [1.418, 4.915, 6.148], [3.806, 7.745, 3.984], [10.54, 3.457, 8.009], [9.61, 0.546, 8.74], [9.952, 4.421, 5.508], [9.498, 6.961, 2.037], [2.562, 10.842, 4.711], [1.42, 2.346, 10.025], [0.722, 1.02, 6.883], [10.838, 9.379, 7.826], [2.043, 4.813, 9.36], [5.968, 7.638, 5.314], [7.97, 1.718, 4.173], [4.074, 5.148, 0.757], [8.301, 8.973, 9.297], [2.383, 2.769, 1.874], [4.256, 8.817, 1.89], [0.963, 0.624, 2.355], [6.507, 3.385, 1.917], [0.583, 6.838, 8.061], [6.995, 3.07, 9.886], [2.134, 6.959, 0.601], [9.61, 2.312, 1.907], [4.577, 2.389, 0.076], [10.611, 8.723, 10.701], [7.639, 3.945, 7.462], [4.474, 7.925, 10.437], [7.59, 5.534, 5.042], [3.438, 8.944, 6.312], [4.964, 1.056, 6.087], [1.17, 7.886, 5.774], [6.023, 10.235, 4.859], [4.152, 4.801, 3.304], [6.157, 10.726, 2.545], [9.216, 1.903, 6.428], [9.466, 3.046, 10.279], [5.549, 9.185, 8.072], [2.601, 2.961, 7.655], [2.61, 9.878, 0.105], [4.515, 5.584, 6.219], [10.082, 10.283, 4.71], [2.463, 2.493, 5.387], [6.961, 6.324, 10.638], [6.13, 3.341, 4.893], [4.316, 1.809, 3.207], [6.301, 6.805, 8.191], [9.804, 6.08, 10.041], [1.722, 5.955, 3.028], [8.122, 9.532, 6.472], [4.163, 1.404, 8.647], [0.245, 2.183, 4.25], [9.802, 7.283, 4.783], [4.52, 4.614, 8.991]], "Sc": [[6.561, 4.945, 8.973], [9.774, 0.998, 3.428], [0.789, 0.611, 9.012], [5.63, 5.304, 4.558]], "Si": [[4.093, 9.322, 0.345], [6.591, 10.408, 1.024]]}}, "run_times": ["melt and quench on the learned potential PET-MAD-S 1.6 (with VASP's single points, to correct its pressure), 6 runs (97 to 102 atoms): 6,273 to 10,234 s each on 4 vCPUs (AMD EPYC).", "r²SCAN+rVV10 relaxation in VASP, 6 runs (97 to 102 atoms): 388 to 1,663 s each on 16 vCPUs (AMD EPYC, Intel Xeon).", "r²SCAN response to a field in VASP, 4 runs (97 to 102 atoms): 2,013 to 4,810 s each on 16 vCPUs (AMD EPYC).", "r²SCAN+rVV10 force constants in VASP, 4 runs (97 to 102 atoms): 610 to 2,033 s each on 16 vCPUs (AMD EPYC, Intel Xeon).", "r²SCAN+rVV10 elastic constants in VASP, 6 runs (97 to 102 atoms): 929 to 1,859 s each on 16 vCPUs (AMD EPYC, Intel Xeon).", "HSE06 levels in VASP, 4 runs (97 to 102 atoms): 282 to 388 s each on 16 vCPUs (AMD EPYC).", "r²SCAN optical spectrum in VASP, 4 runs (97 to 102 atoms): 679 to 1,154 s each on 16 vCPUs (AMD EPYC, Intel Xeon)."]}